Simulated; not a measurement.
{"formula": "Sr2GeSe2S2", "space_group": "P2_1/m", "property": "lattice thermal conductivity", "of": {"temperature_K": 300}, "method": {"name": "the phonons' Boltzmann equation with three-phonon, four-phonon and isotope scattering, and wave-like tunnelling between branches, on forces from r²SCAN+rVV10", "program": "The DFT code, phono3py 4.13 and FourPhonon 1.3, with our own scripts for the force constants", "known_error": "In our tests near 300 K, some in PBEsol, crystals that were too anharmonic for this method or had imaginary modes came out at 0.3 to 4 times the measured value."}, "notes": ["Se and S are ordered here on sites with like surroundings, over which a real sample may mix them at random. The conductivity is the ordered model's. Scattering by disorder is left out, so the disordered alloy's may be several times lower, above all where it mixes unlike masses.", "An element's sites are numbered in the order in which the structure lists them.", "Wavevectors q are in the reciprocal axes of the conventional cell.", "The remaining notes are on the crystal's structure and ground state.", "The gap in r²SCAN+rVV10 is typically 20 to 30% too narrow, by our tests."], "caution": "Some of these results are doubtful; see the notes after them.", "values": {"conductivity_W_per_m_K": null}, "structure": {"cell": {"a": 6.89, "b": 6.706, "c": 8.326, "beta": 107.73}, "sites": [["Sr", "2e", 0.2238, 0.25, 0.0563], ["Sr", "2e", 0.238, 0.25, 0.558], ["Ge", "2e", 0.7744, 0.25, 0.196], ["Se", "2e", 0.5908, 0.25, 0.3908], ["Se", "2e", 0.5983, 0.25, 0.9079], ["S", "4f", 0.0096, 0.0029, 0.7471]], "relaxed_in": "r²SCAN+rVV10", "starting_structure": "a guess, made by putting other elements into another crystal's structure, and relaxing or resizing it with learned potentials"}, "ground_state": {"method": "r²SCAN+rVV10", "program": "dft", "energy_above_hull_meV_per_atom": 0, "magnetic_order": "none"}, "notes_on_the_results": {"notes": ["The conductivity isn't settled, since at 300 K the calculated widths of its phonons are on average 9.1% of their frequencies, and we trust this perturbation theory only up to 8%. Without four-phonon scattering, whose calculated rates are unsure once they are so high, the mean width would be 5.3%. The fitted force constants give no imaginary phonon.", "The solution itself came to 0.50 W/(m K), as a mean over directions. That and the figures below may be far off, and count as no values. In our tests, crystals that were too anharmonic mostly came out at 0.4 to 0.9 times their measured conductivities, but CuI at 4 times. The force constants were fitted to the forces in 100 randomly displaced supercells, with Born charges found by perturbation theory with r²SCAN.", "By direction, the solution came to 0.48 W/(m K) along a, 0.50 along b and 0.53 along c, and its principal values are 0.46, 0.50 and 0.54. The lowest lies 12° from the normal to b and c.", "The heat capacity is 1.48 MJ/(m³ K). In displacements as large as classical thermal motion's, the cubic forces are 19% of the harmonic ones. The strongest bonds set that figure, which says little of a loosely held atom. Over all the modes, most of which carry little heat, the phonons' widths are on average 9.1% of their frequencies, and would be 5.3% without four-phonon scattering. Four-phonon collisions make 31% of the scattering of those that carry the heat.", "Half of the heat is carried by phonons below 55 cm⁻¹, and nine tenths below 216, in a spectrum that reaches 416 and whose widest gap runs from 323 to 385. Half is carried by free paths of over 1.7 nm, in modes that hold 2.5% of the heat capacity. Half is carried by phonons that are faster than 1.6 km/s, and half by those that live longer than 1.4 ps. These medians follow whichever modes still carry the heat, so more scattering can raise them.", "By frequency, in steps of 50 cm⁻¹ from zero, the shares of the heat are 49, 18, 17, 6, 3 and 3%, with 5% above 300. By branch, counted from the lowest at each wavevector, the first 6 carry 11, 12, 11, 13, 2 and 2%, and the other 36 together 48%.", "These are the 8 modes with the largest shares of the heat on this mesh of 567 wavevectors, each with its number of equivalent wavevectors, its frequency, speed and lifetime, and their joint share: branch 4 at q = (1/9, 0, −1/7), ×2, 31 cm⁻¹, 4.3 km/s, 10 ps, 4.4%; branch 4 at q = (0, 0, 1/7), ×2, 25 cm⁻¹, 4.1 km/s, 9.2 ps, 3.6%; branch 2 at q = (0, 0, 1/7), ×2, 15 cm⁻¹, 3.2 km/s, 14 ps, 3.2%; branch 4 at q = (1/9, 0, 0), ×2, 21 cm⁻¹, 3.7 km/s, 7.3 ps, 2.1%; branch 2 at q = (0, 1/9, 0), ×2, 12 cm⁻¹, 2.2 km/s, 17 ps, 1.8%; branch 1 at q = (0, 1/9, 1/7), ×4, 17 cm⁻¹, 2.4 km/s, 7.2 ps, 1.6%; branch 4 at q = (1/9, 0, 1/7), ×2, 39 cm⁻¹, 4.0 km/s, 4.6 ps, 1.2%; branch 3 at q = (1/9, 0, 0), ×2, 16 cm⁻¹, 2.9 km/s, 6.8 ps, 1.2%. The modes nearest Γ also stand for the longer waves that the mesh misses, so their shares, and those of the lowest frequencies, depend on the mesh. The four-phonon rates are sampled at random, so the lifetime and share of a mode that is scattered mostly that way can be far off.", "It would be 68% higher without four-phonon scattering, 1% higher with one isotope of each element, and the same by relaxation times. The rise without four-phonon scattering is more than those collisions' share suggests, partly since it rests on modes with little other scattering, which are sampled coarsely. Tunnelling between modes gives 35% of it, or 0.17 W/(m K), which is left out of the shares of the heat above. Our own correction for the longest sound waves, which phono3py's mesh samples poorly, gives 7% of the conductivity. In grains of 100 nm, whose walls scatter every phonon, it is 0.47 W/(m K), or 94% as much. That includes 0.17 W/(m K) of tunnelling, which was calculated again with the walls' scattering added to the modes' widths. Of the heat in those grains, tunnelling aside, half is carried below 62 cm⁻¹ and nine tenths below 223, and the lowest three branches carry 33%. With tunnelling, the conductivity within such a grain is 0.44 W/(m K) along a, 0.48 along b and 0.49 along c. Tunnelling isn't calculated again for the mean values without four-phonon scattering and with one isotope of each element, but is held at 0.17 W/(m K).", "By the fitted force constants, the lowest optical mode at Γ is 14 cm⁻¹, moving the atoms mostly along b, with 55% of its kinetic energy on Se (39% on Se2 and 16% on Se1) and 37% on Sr (25% on Sr2 and 12% on Sr1); and the lowest mode of the waves that double the cell, at q = (1/2, 0, 0), is 18 cm⁻¹, moving the atoms mostly along b, with 75% of its kinetic energy on Sr (38% on Sr2 and 37% on Sr1) and 17% on S. Under 40 cm⁻¹ the fit can be off by tens of cm⁻¹, and can hide a weak instability. A mode can be low because its atoms are heavy, so these shares needn't show which atom is held most loosely.", "At 300 K its phonons are strongly damped. Heat then also shifts their frequencies, which is left out, and can change the value by a third or more.", "A separate calculation of its harmonic spectrum, by frozen waves, found no imaginary mode at its own wavevectors."]}, "run_times": {"this_property": ["Drawing of randomly displaced supercells: 2 s on 4 vCPUs (AMD EPYC).", "r²SCAN+rVV10 single point, 104 runs: from 6 s (42 atoms, 6 k-points) to 37 s (70 atoms, 12 k-points) on 16 vCPUs (AMD EPYC), summing to 29 min.", "r²SCAN DFPT permittivity and Born charges with their ground state (14 atoms, 40 k-points, further k-points of its own for the field's response): 1.8 min on 16 vCPUs (AMD EPYC).", "phono3py and FourPhonon, phonon Boltzmann transport with three-phonon scattering and randomly sampled four-phonon processes, after a fit of force constants to given forces (14 atoms, 567 three-phonon q-points): 5.0 min on 16 vCPUs (AMD EPYC).", "Together these used 9.6 vCPU-hours."]}}